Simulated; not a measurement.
{"formula": "SrCaCdBr6", "space_group": "P-31c", "property": "band gap", "method": {"name": "HSE06, without phonons or spin–orbit coupling, but for the values that name the coupling", "program": "dft"}, "values": {"band_gap_eV": 4.69, "gap_type": "direct", "valence_top_at": "Γ", "conduction_bottom_at": "Γ", "least_direct_gap_eV": 4.69, "band_gap_with_spin_orbit_eV": 4.59}, "structure": {"cell": {"a": 7.183, "c": 13.148}, "sites": [["Sr", "2b", 0, 0, 0], ["Ca", "2c", "1/3", "2/3", 0.25], ["Cd", "2d", "2/3", "1/3", 0.25], ["Br", "12i", 0.0108, 0.3589, 0.628]], "relaxed_in": "r²SCAN+rVV10", "starting_structure": "a calculated one from the Alexandria database"}, "ground_state": {"method": "r²SCAN+rVV10", "program": "dft", "energy_above_hull_meV_per_atom": 34, "band_gap_eV": 4.03, "magnetic_order": "none"}, "notes_on_the_results": {"notes": ["The gap with spin–orbit coupling is HSE06's, less the 0.10 eV that the coupling takes from the gap in r²SCAN on this structure."], "on_the_method": {"known_error": "In our tests on ten ionic halides to which it gave 4 to 6 eV, HSE06 was 1.1 to 2.6 eV narrower than the measured band gap."}}, "run_times": {"this_property": ["HSE06 single point with band energies (18 atoms, 12 k-points, bands at 2 k-points): 30 s on 16 vCPUs (Intel Xeon).", "r²SCAN single point, 2 runs (18 atoms): 19 s (32 k-points) and 33 s (75 k-points) on 4 vCPUs (Intel Xeon).", "r²SCAN single point with band energies (18 atoms, 32 k-points, bands at 24 k-points): 12 s on 16 vCPUs (Intel Xeon).", "r²SCAN single point with band energies (18 atoms, 32 k-points, bands at 4 k-points): 34 s on 4 vCPUs (Intel Xeon).", "r²SCAN+SOC single point with band energies (18 atoms, 32 k-points, with a search for the band edges over many further k-points): 26 s on 16 vCPUs (Intel Xeon).", "Together these used 24 vCPU-minutes.", "Of these, the runs added for a study of the band edges with spin–orbit coupling (methods run: r²SCAN, r²SCAN+SOC) used 16 vCPU-minutes.", "A calculation may also rest on runs that weren't added for it."]}}